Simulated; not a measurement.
{"formula": "MgGeN2", "space_group": "I-42d", "property": "Pockels effect", "method": {"name": "r²SCAN perturbation theory for χ⁽²⁾, the Raman tensors, the Born charges and the vibrations at Γ, in a clamped cell at 0 K and at low optical frequency", "program": "The DFT code, with our own scripts for combining those by Veithen, Gonze and Ghosez's formula", "known_error": "In our tests on ten bulk crystals with gaps over 1.5 eV in r²SCAN, a main entry was typically 16% from the measured one and 0.6 to 1.3 times it, but three or four times off against films of AlN and GaN, and other entries were rougher."}, "notes": ["r is in Voigt's notation, with x, y and z along a, b and c. Symmetry gives the entries that aren't listed, and all change sign in the inverted crystal.", "Each largest value is over all polarisations of the light and directions of the field. The field's sense, which isn't given, is the one that makes r positive, and its parts' signs follow that.", "A field E changes the refractive index n by −n³rE/2.", "A direction in square brackets is a lattice vector's.", "The remaining notes are on the crystal's structure and ground state.", "The gap in r²SCAN is typically 20 to 30% too narrow, by our tests."], "values": {"largest_r_pm_per_V": 0.25, "largest_n3r_pm_per_V": 2.46, "largest_n3r_over_the_permittivity_along_the_field_pm_per_V": 0.25, "of_the_largest_r": {"light_polarised": "along [110]", "field": "along c", "electrons_part_pm_per_V": -0.74, "ions_part_pm_per_V": 0.99, "clamped_permittivity_along_the_field": 9.65, "vibrations_that_give_most": [{"frequency_cm-1": 498, "part_pm_per_V": 0.61, "kinetic_energy": "78% on N and 14% on Mg"}, {"frequency_cm-1": 717, "part_pm_per_V": 0.33, "kinetic_energy": "94% on N"}]}, "r_pm_per_V": {"r63": 0.25, "r41": -0.06}, "electrons_parts_pm_per_V": {"r63": -0.74, "r41": -0.69}, "ions_parts_pm_per_V": {"r63": 0.99, "r41": 0.63}, "refractive_indices_for_light_polarised": {"across c": 2.146, "along c": 2.227}}, "structure": {"cell": {"a": 4.681, "c": 8.559}, "sites": [["Mg", "4a", 0, 0, 0], ["Ge", "4b", 0, 0, 0.5], ["N", "8d", 0.2889, 0.25, 0.125]], "relaxed_in": "r²SCAN", "starting_structure": "a calculated one from the Alexandria database"}, "ground_state": {"method": "r²SCAN", "program": "dft", "energy_above_hull_meV_per_atom": 27, "magnetic_order": "none"}, "notes_on_the_results": {"notes": ["The electrons' response keeps r²SCAN's own gap, which is about 3.2 eV on its k-mesh, though a mesh can miss the band edges. The cell is clamped, as above its acoustic resonances, so the part that a piezoelectric strain adds is left out.", "The product n³r is largest for about the same light and field as r.", "The ratio of n³r to the clamped permittivity along the field is largest for about the same light and field as r.", "The remaining notes are on the crystal's structure and ground state.", "The crystal lies 27 meV per atom above another structure of this formula, one from the Materials Project in space group Pna2_1."]}, "run_times": {"this_property": ["r²SCAN DFPT Raman tensors and χ⁽²⁾ with their ground state (8 atoms, 4×4×4 k-mesh, 7×7×7 k-mesh for the density and further k-points of its own for the field's response): 96 s on 16 vCPUs (Intel Xeon).", "r²SCAN DFPT Γ-point phonons, permittivity and Born charges with their ground state (8 atoms, 5×5×5 k-mesh, further k-points of its own for the field's response): 35 s on 4 vCPUs (AMD EPYC).", "Together these used 28 vCPU-minutes."]}}